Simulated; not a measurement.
{"material": "amorphous Al₃O₃N", "nominal_atomic_percent": {"Al": 42.86, "N": 14.29, "O": 42.86}, "how_its_cells_were_made": "The learned potential PET-MAD-S 1.6 cooled 6 melts of about 98 atoms (starting temperature 3500 to 3800 K) at 78 to 250 K/ps, with its pressure corrected to DFT's, to 45% of their starting temperature, and then to 300 K in a few ps. VASP, in r²SCAN+rVV10 without spin, then relaxed each glass's atoms and volume at 0 K. Springs kept the hot anions from pairing. So fast a quench leaves more disorder than a real glass has, and the composition may really crystallise or unmix.", "cell": "Number 5 of 6. One cell's values scatter about the glass's.", "atoms_in_the_cell": {"Al": 42, "N": 14, "O": 42}, "structure": {"method": "A learned potential's quench, last relaxed in r²SCAN+rVV10 by our DFT code.", "cubic_cell_side_angstrom": 10.196, "positions_angstrom": {"Al": [[10.05, 2.21, 9.48], [2.67, 2.85, 2.27], [6.48, 5.87, 5.44], [0.25, 0.94, 2.83], [8.44, 9.38, 6.73], [0.07, 3.8, 1.75], [7.88, 6.69, 8.24], [6.7, 5.02, 2.79], [1.21, 0.51, 7.73], [5.47, 8.35, 7.51], [1.61, 6.06, 1.28], [5.96, 9.74, 1.29], [6.42, 1.32, 8.44], [7.65, 4.27, 0.17], [4.21, 4.04, 9.85], [4.18, 4.96, 4.4], [4.05, 7.86, 5.28], [5.58, 2.25, 1.15], [2.74, 8.72, 9.44], [4.33, 0.43, 3.76], [8.48, 4.14, 7.5], [0.96, 10.18, 5.28], [5.32, 7.67, 2.75], [2.9, 1.13, 10.06], [8.26, 9.15, 3.29], [8.29, 1.16, 0.72], [3.04, 8.64, 2.04], [5.07, 7.08, 9.99], [6.66, 0.55, 5.62], [9.18, 2.61, 4.87], [2.91, 6.02, 8.79], [1.8, 5.48, 5.85], [1.56, 3.4, 8.03], [0.71, 7.81, 7.24], [5.48, 3.62, 7.22], [8.83, 6.87, 1.51], [0.73, 7.75, 3.85], [7.13, 1.76, 3.22], [9.33, 5.1, 4.47], [3.94, 0.54, 6.96], [2.27, 2.36, 5.02], [9.7, 8.95, 9.29]], "N": [[8.62, 0.65, 2.47], [4.03, 8.76, 3.66], [1.2, 9.04, 8.49], [2.27, 0.92, 6.25], [3.78, 2.5, 0.78], [1.56, 1.8, 8.98], [9.08, 7.97, 7.7], [7.56, 1.92, 4.93], [5.62, 0.87, 2.55], [6.74, 10.0, 7.35], [8.94, 2.97, 0.57], [4.71, 8.33, 1.08], [5.3, 5.98, 3.42], [6.56, 0.9, 0.09]], "O": [[9.96, 3.34, 8.13], [1.85, 4.4, 1.8], [6.6, 3.29, 2.44], [3.25, 6.24, 5.24], [4.86, 1.98, 7.68], [4.22, 5.67, 0.32], [1.96, 3.75, 6.3], [7.84, 9.35, 5.01], [9.29, 4.04, 5.87], [1.07, 8.36, 5.57], [5.41, 4.38, 5.59], [8.34, 5.2, 9.05], [7.13, 2.95, 7.76], [9.89, 0.26, 6.63], [2.87, 1.38, 3.49], [1.0, 2.13, 1.81], [8.95, 8.1, 0.35], [6.4, 7.45, 8.84], [4.52, 4.72, 8.15], [7.52, 5.62, 6.84], [2.43, 9.8, 0.82], [4.02, 8.98, 6.63], [6.01, 3.61, 10.17], [9.49, 3.72, 3.38], [9.27, 7.68, 3.09], [6.87, 8.53, 2.41], [2.34, 4.4, 9.22], [7.71, 5.6, 4.16], [7.45, 5.69, 1.35], [3.69, 0.04, 8.84], [4.94, 0.8, 5.35], [5.69, 7.36, 5.97], [1.62, 6.28, 7.41], [0.49, 1.73, 4.52], [3.06, 3.69, 3.98], [0.76, 9.62, 3.56], [3.96, 7.54, 8.62], [2.04, 7.04, 10.08], [10.06, 5.63, 1.39], [9.33, 0.53, 9.59], [0.58, 6.04, 4.66], [1.89, 7.35, 2.51]]}}, "density": {"method": "The volume that VASP's r²SCAN+rVV10 gave after the learned potential's quench.", "known_error": "It was 4% from the measured density (root mean square) in 45 oxide glasses and dense films.", "g_per_cm3": 3.14}, "thermal_conductivity": {"method": "Calculated by the harmonic theory of Allen and Feldman, in r²SCAN+rVV10 without spin, by our plane-wave PAW DFT code. That relaxed the cell's atoms again at its volume, to 0.003 eV/Å, and found its force constants by perturbation theory, at 500 eV and Γ. They were interpolated to 4×4×4 wavevectors, with the long-ranged forces of the Born charges. A mode's diffusivity sums its couplings to the others by the heat flux, and we gave that sum's delta function a Gaussian's standard deviation of 1.6 meV, which is four spacings of the lower half of the modes. The modes have Bose–Einstein statistics, and the structure is frozen at every temperature. Anharmonicity, the long free paths of sound waves, any electrons' heat and a film's interfaces are left out.", "known_error": "It usually reads low, and it failed its check on films. For about 55 bulk oxide glasses at room temperature, it gave a median 0.8 of the measured value, and 0.65 to 1.1 for eight in ten. About a quarter of those were measured as diffusivities, which we multiplied by our own heat capacities. For 19 oxide and nitride films the median was 0.8 too, but that range was 0.5 to 1.6, and it predicted the changes between one laboratory's films no better than assuming none. In–Zn and In–Ga–Zn oxides read 0.45 to 0.75, and no oxide of Hf or Zr could be checked. Other temperatures are nearly unchecked, and the cold values can be much lower still, as Si₃N₄'s was at 100 K.", "cautions": ["Some of these results are doubtful; see the notes after them."], "at_300_k_w_per_m_k": 1.59, "along_x_y_and_z_at_300_k_w_per_m_k": [1.42, 1.71, 1.64], "by_temperature_w_per_m_k": {"100 K": 0.581, "150 K": 0.941, "200 K": 1.22, "250 K": 1.44, "300 K": 1.59, "400 K": 1.79, "500 K": 1.91, "600 K": 1.98}, "notes_on_the_results": {"cautions": ["In this cell, halving or doubling the Gaussian changes the value at 100 K by 14%."]}}, "dielectric_response": {"method": "Perturbation theory in r²SCAN+rVV10 by our DFT code, on a shifted 2×2×2 mesh, with the ions' part from the harmonic modes at Γ. One soft mode can dominate that part in a cell.", "known_error": "These weren't themselves checked against measurements. In 356 oxide cells both constants were a median 2% above those of a method in VASP, whose static constant erred by about 25% against measured oxides. That one was 1.6 to 1.8 times too high for five of nine films with much La or Zr, and only 0.4 to 0.6 of the four highest measured constants, those of Nb₂O₅, SrTa₂O₆, LaLuO₃ and a bismuth borate.", "electronic_dielectric_constant": 3.19, "static_dielectric_constant": 8.38, "mean_born_charges_e": {"Al": 2.69, "N": -2.21, "O": -1.95}}, "notes_on_the_results": {"remarks": ["1 of the 6 melts showed Bragg peaks at first, and ended amorphous only when cooled again, faster."]}, "run_times": ["r²SCAN+rVV10 relaxation, perturbation theory with a field and Allen–Feldman sums in our DFT code (98 atoms): 350 s on 16 vCPUs (AMD EPYC)."]}